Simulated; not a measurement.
{"formula": "Nb6MnRh", "space_group": "Pm-3", "property": "orbital make-up of the electronic states", "method": {"name": "r²SCAN, with Löwdin's projections of the states", "program": "our DFT code", "known_error": "In our tests on 61 crystals, our DFT code and VASP agreed within 0.05 eV on a centre and 1 point on a share nine times in ten, but another choice of orbitals often changes a share by 10 to 60% of itself, and typically moves a centre by 0.1 eV, or by 0.3 for an early metal's d and 0.7 for a metal's p."}, "notes": ["Our DFT code projects the states on free atoms' orbitals, made orthogonal by Löwdin's method, and our own script averages over energy, so counts and shares are approximate.", "A shell's centre is the mean energy of the middle 80% of its filled states, over all its element's atoms, and its marks are the means around their 10% and 90% points. Its count includes its share of the bonds, so a formally empty shell has one too.", "Energies are from the Fermi level, and states are counted down to −12 eV, or −17 for Nb 4d. A shell may have gaps between its marks, so its centre is a mean and needn't be a level. Weight in a distant band can pull a mark far out, and the centre too.", "Densities of states are of both spins, and are converged to about 5%, except beside narrow peaks and in dips. Those at the Fermi level are averaged over about 0.1 eV, so beside a steep edge they take in its tail.", "The rest of the states lies in shells that aren't named, such as most elements' outer s, or in no orbital, as between the atoms. Most metals' empty p shells aren't projected on, so their neighbours' counts and shares take in part of that weight.", "The remaining notes are on the crystal's structure and ground state.", "r²SCAN can give a metal moments that are too large, or that the real one lacks, and can choose the wrong order."], "structure": {"cell": {"a": 5.153}, "sites": [["Nb", "6f", 0.2506, 0, 0.5], ["Mn", "1a", 0, 0, 0], ["Rh", "1b", 0.5, 0.5, 0.5]], "relaxed_in": "r²SCAN", "starting_structure": "a calculated one, made by putting other elements into a structure from the Materials Project or the Crystallography Open Database and relaxing it with the learned potential PET-OMat"}, "values": {"filled_shells": {"Nb 4d": {"electrons_per_atom": 4.2, "centre_eV": -2.11, "lower_mark_eV": -4.1, "upper_mark_eV": -0.6}, "Mn 3d": {"electrons_per_atom": 5.5, "centre_eV": -2.54, "lower_mark_eV": -3.7, "upper_mark_eV": -0.7}, "Rh 4d": {"electrons_per_atom": 8.1, "centre_eV": -3.26, "lower_mark_eV": -4.2, "upper_mark_eV": -1.6}}, "states_at_the_fermi_level_per_eV_per_atom": 0.81, "mean_states_per_eV_per_atom_in_ranges_from_the_fermi_level": {"−1.5 to 0 eV": 1.05, "−0.3 to 0 eV": 0.6, "0 to 0.3 eV": 1.02, "0 to 1.5 eV": 0.91}, "shares_at_the_fermi_level_percent": {"Nb 4d": 70, "Mn 3d": 12, "Rh 4d": 6, "the rest": 13}, "states_at_the_fermi_level_per_eV_per_atom_of_its_element": {"Nb 4d": 0.76, "Mn 3d": 0.75, "Rh 4d": 0.36}}, "ground_state": {"method": "r²SCAN", "program": "our DFT code", "energy_above_hull_meV_per_atom": 4, "magnetic_order": "antiferromagnetic"}, "notes_on_the_results": {"notes": ["Within 1.5 eV of the Fermi level the density of states, per eV and atom and averaged over about 0.1 eV, is highest (1.39) at −1.45 eV. It stays above half of that from −2.38 to −0.33 eV, which reaches beyond those 1.5 eV. Within 1.5 eV of the Fermi level it is lowest (0.53) at the upper end of that range."]}, "run_times": {"this_property": ["Our DFT code, r²SCAN single point with density of states (16 atoms, 6×6×6 k-mesh, 11×11×11 k-mesh for the density of states, spin-polarised): 29 s on 16 vCPUs (AMD EPYC)."]}}